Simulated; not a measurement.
{"formula": "C10H10O3", "space_group": "P-1", "property": "Bader charges", "method": {"name": "r²SCAN+rVV10, with Bader's analysis of the density", "program": "our DFT code", "known_error": "In our tests on over 100 crystals, our DFT code's and VASP's mean charges of an element differed by 0.01 e in the median, and by about 0.3 e at most, in perchlorates, where our DFT code's match a calculation with all the electrons."}, "notes": ["Sites are numbered by element in the order of the structure's list, and are given only where an element's atoms differ by 0.05 e or more.", "A Bader charge is not an oxidation state: in a salt it's usually smaller, and in an alloy it also counts how the atoms share the space.", "Our own script averages the atoms' charges, and gives any maximum of the density on a bond between two like atoms of a non-metal or metalloid to those atoms.", "The remaining notes are on the crystal's structure and ground state.", "In a crystal of molecules, the gap in r²SCAN+rVV10 was typically 35 to 45% narrower than by G₀W₀ in our tests."], "structure": {"cell": {"a": 4.683, "b": 8.117, "c": 11.481, "alpha": 110.32, "beta": 91.41, "gamma": 96.2}, "sites": [["C", "2i", 0.0166, 0.0231, 0.2556], ["C", "2i", 0.0728, 0.1023, 0.6898], ["C", "2i", 0.1361, 0.9868, 0.854], ["C", "2i", 0.2432, 0.5031, 0.14], ["C", "2i", 0.2595, 0.1577, 0.3048], ["C", "2i", 0.3038, 0.232, 0.7412], ["C", "2i", 0.3255, 0.6762, 0.5521], ["C", "2i", 0.3653, 0.1156, 0.9066], ["C", "2i", 0.4278, 0.1887, 0.409], ["C", "2i", 0.4514, 0.2394, 0.8507], ["H", "2i", 0.0434, 0.8973, 0.3929], ["H", "2i", 0.0626, 0.4192, 0.0791], ["H", "2i", 0.0702, 0.8909, 0.8977], ["H", "2i", 0.0961, 0.4901, 0.587], ["H", "2i", 0.18, 0.5587, 0.2353], ["H", "2i", 0.3119, 0.2421, 0.2507], ["H", "2i", 0.3674, 0.3265, 0.6966], ["H", "2i", 0.3915, 0.1123, 0.4693], ["H", "2i", 0.4235, 0.4271, 0.1376], ["H", "2i", 0.482, 0.1252, 0.9919], ["O", "2i", 0.1713, 0.6535, 0.4568], ["O", "2i", 0.2732, 0.58, 0.6231], ["O", "2i", 0.3227, 0.6398, 0.0909]], "relaxed_in": "r²SCAN+rVV10", "starting_structure": "a measured one from the Crystallography Open Database"}, "values": {"mean_charges_e": {"C": 0.24, "H": 0.12, "O": -1.22}, "charges_of_unlike_sites_e": {"C1": 0.02, "C2": -0.03, "C3": -0.04, "C4": 0.43, "C5": -0.03, "C6": -0.02, "C7": 1.59, "C8": -0.02, "C9": 0.0, "C10": 0.54, "H1": 0.08, "H2": 0.07, "H3": 0.05, "H4": 0.66, "H5": 0.07, "H6": 0.06, "H7": 0.09, "H8": 0.06, "H9": 0.03, "H10": 0.05, "O1": -1.26, "O2": -1.24, "O3": -1.16}, "mean_basin_volumes_Å3": {"C": 9.7, "H": 5.8, "O": 15.6}}, "ground_state": {"method": "r²SCAN+rVV10", "program": "our DFT code", "energy_above_hull_meV_per_atom": 195, "magnetic_order": "none"}, "notes_on_the_results": {"notes": ["The remaining notes are on the crystal's structure and ground state.", "Its volume ends 9% smaller than in the measured structure from which it began. The calculation leaves out thermal and zero-point expansion."]}, "run_times": {"this_property": ["Our DFT code, r²SCAN+rVV10 single point with Bader charges (46 atoms, 112 k-points): 29 s on 16 vCPUs (Intel Xeon)."]}}